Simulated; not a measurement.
{"formula": "NaCr2ThO8", "space_group": "I-4m2", "property": "magnetic ordering temperature, exchange couplings and magnons", "method": {"name": "r²SCAN+U (U = 1 eV on Cr) fit to collinear orders' energies, with a classical Monte Carlo", "program": "The DFT code and UppASD 6.0.2", "known_error": "On oxides and fluorides with a U it was mostly too low, and came within a quarter of the measured ordering temperature for 7 of 9 in our first test but only 1 of 11 in a second, where it gave 0.1 to 2 times the measured one, and it was far too high for a ferromagnetic iodide."}, "notes": ["The couplings are from the energies of collinear orders, with the relaxed crystal held. 6 runs were made, in cells of up to 24 atoms. The k-meshes have 48 to 63 points.", "They are fitted to E = −Σ J e·e over pairs of unit vectors, so a positive J favours parallel spins. There are 3 couplings, out to 7.2 Å, which take in those of longer bonds. They have as many terms as there are energies, so nothing tests the fit.", "The magnons are from linear spin-wave theory without anisotropy.", "The Curie–Weiss temperature is much rougher than an ordering temperature, and can have the wrong sign where couplings compete.", "A coupling's neighbours are the number of such pairs that an atom of its first site has, on average.", "With the same couplings, quantum spins S would have mean-field and Curie–Weiss temperatures (S + 1)/S times as large as these classical ones.", "With a U the couplings and magnons may still be too strong. Classical spins order too low, which can hide that in the temperature.", "An element's sites are numbered as they come in the structure.", "The values leave out spin–orbit coupling.", "The remaining notes are on the crystal's structure and ground state.", "r²SCAN+U can choose the wrong magnetic order, or give one to a crystal that really has none."], "structure": {"cell": {"a": 7.187, "c": 6.429}, "sites": [["Na", "2a", 0, 0, 0], ["Cr", "2b", 0, 0, 0.5], ["Cr", "2c", 0, 0.5, 0.25], ["Th", "2d", 0, 0.5, 0.75], ["O", "8i", 0.1873, 0, 0.3403], ["O", "8i", 0.3229, 0, 0.9113]], "relaxed_in": "r²SCAN+U (U = 1 eV on Cr)", "starting_structure": "a calculated one from the Alexandria database"}, "values": {"neel_temperature_K": 15, "mean_field_temperature_K": 20, "curie_weiss_temperature_K": -19, "model_keeps_the_order": true, "magnon_bandwidth_meV": 11, "fastest_magnon_speed_km_per_s": 5.6, "mean_spins_with_what_they_induce_μB": {"Cr1": 1.0}, "chief_couplings": [{"pair": "Cr1–Cr1", "distance_Å": 6.01, "neighbours": 8, "spins": "opposed", "J_meV": -0.63}, {"pair": "Cr1–Cr1", "distance_Å": 6.43, "neighbours": 2, "spins": "parallel", "J_meV": 0.05}, {"pair": "Cr1–Cr1", "distance_Å": 7.19, "neighbours": 4, "spins": "parallel", "J_meV": 0.01}]}, "ground_state": {"method": "r²SCAN+U", "program": "dft", "energy_above_hull_meV_per_atom": 19, "magnetic_order": "antiferromagnetic"}, "notes_on_the_results": {"notes": ["All of one atom's couplings add up to: Cr1 +5.18 meV. In such a sum each counts as positive where it favours this order. In the model, parallel spins lie 5.0 meV per spin above this order, with the structure held.", "In the model this order is stable against every small turn, so no spiral, canting or other order lies lower.", "The remaining notes are on the crystal's structure and ground state.", "In our tests on oxides of tetravalent or pentavalent Cr, so narrow a gap in r²SCAN with a U was typically a quarter of HSE06's. So it may be several times too narrow, though the only one that we could set against measurement was too wide."]}, "run_times": {"this_property": ["r²SCAN+U single point, 4 runs (24 atoms, 48 k-points, spin-polarised): 60 to 92 s each on 4 vCPUs (Intel Xeon), summing to 5.0 min.", "r²SCAN+U single point, 2 runs (24 atoms, 63 k-points, spin-polarised): 30 to 35 s each on 16 vCPUs (Intel Xeon).", "UppASD, classical Heisenberg Monte Carlo temperature scan with the model's ground state and spin waves (2 spins and 14 couplings per cell, supercells of some thousands of spins): 21 s on 16 vCPUs (AMD EPYC).", "Together these used 43 vCPU-minutes."]}}